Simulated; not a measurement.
{"formula": "Rb3Ag2CrF9", "space_group": "P-3m1", "property": "Bader charges", "method": {"name": "r²SCAN+U (U = 1 eV on Cr), with Bader's analysis of the density", "program": "our DFT code", "known_error": "In our tests on over 100 crystals, our DFT code's and VASP's mean charges of an element differed by 0.01 e in the median, and by about 0.3 e at most, in perchlorates, where our DFT code's match a calculation with all the electrons."}, "notes": ["A Bader charge is not an oxidation state: in a salt it's usually smaller, and in an alloy it also counts how the atoms share the space.", "Our own script averages the atoms' charges, and gives any maximum of the density on a bond between two like atoms of a non-metal or metalloid to those atoms.", "Electrons between the atoms, as in an electride, count as an atom's unless the density has a maximum there.", "The remaining notes are on the crystal's structure and ground state.", "r²SCAN+U can choose the wrong magnetic order, or give one to a crystal that really has none."], "caution": "The crystal's structure or ground state is in some doubt; see the notes after the results.", "structure": {"cell": {"a": 6.102, "c": 7.501}, "sites": [["Rb", "1a", 0, 0, 0], ["Rb", "2d", "1/3", "2/3", 0.3168], ["Ag", "2d", "1/3", "2/3", 0.8216], ["Cr", "1b", 0, 0, 0.5], ["F", "3e", 0.5, 0, 0], ["F", "6i", 0.149, 0.851, 0.6465]], "relaxed_in": "r²SCAN+U (U = 1 eV on Cr)", "starting_structure": "a calculated one from the Alexandria database"}, "values": {"mean_charges_e": {"Rb": 0.91, "Ag": 1.03, "Cr": 2.03, "F": -0.76}, "mean_basin_volumes_Å3": {"Rb": 24.5, "Ag": 16.0, "Cr": 7.5, "F": 14.3}}, "ground_state": {"method": "r²SCAN+U", "program": "our DFT code", "energy_above_hull_meV_per_atom": 17, "magnetic_order": "ferromagnetic"}, "notes_on_the_results": {"notes": ["The remaining notes are on the crystal's structure and ground state.", "The Cr ions lie on a symmetry axis and, by a rough count from the net moment, may have their d level partly filled. Uniform strains that split it led to no clearly lower state, but no run started from a Jahn–Teller distortion that alternates from ion to ion. So r²SCAN+U could have missed a gap that needs such a distortion, or an order of the orbitals or charges.", "The ground state's Fermi level lies about 0.2 eV below a gap of about 2.8 eV, with 1 hole between them for every 15 atoms.", "The crystal comes out as a metal with its U, which suits insulators: a U favours moments, and an order of charges or orbitals that would open a gap can be missed."]}, "run_times": {"this_property": ["Our DFT code, r²SCAN+U single point with Bader charges (15 atoms, 486 k-points, spin-polarised): 45 s on 16 vCPUs (Intel Xeon)."]}}